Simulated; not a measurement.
{"formula": "Cu(OH)F", "space_group": "P2_1/c", "property": "surface energy and band edges", "of": {"face": "(1 0 0)", "termination": "H, with F at 0.54 Å beneath it as cut"}, "method": {"name": "r²SCAN+rVV10 on a slab, with HSE06 for the band edges that are marked so", "program": "dft", "known_error": "Magnets with a gap are untested, and on ten faces of other crystals ionisation energies were on average 0.8 eV too low in r²SCAN and 0.4 eV off in HSE06, and up to 1.7 and 1.1 too low."}, "notes": ["The slab was started in the crystal's magnetic order, and no other was tried at the face.", "Layers, chains or molecules can stay where the learned potential left them, with forces under the limit, so the outer atoms' moves are unsure.", "The moments are sizes, for each element's outermost atoms, however deep those lie. Each is within a sphere whose radius is about 0.4 of its atom's shortest bond, so a change in that bond at the face changes the value by that alone.", "The cut breaks only long contacts, 12.0 H–F (1.57 Å) per nm², for the two new faces together.", "The slab's atoms weren't shaken in DFT, so any distortion that orders the orbitals at the face may have been missed. In our tests with a U on six faces whose ions have a choice of orbitals, shaking lowered two surface energies, by 12 and 23%.", "The slab is bare and stoichiometric. A learned potential (PET-OMat) chose its cut and starting positions, from which r²SCAN+rVV10 relaxed it, with its middle held. A reconstruction may have been missed.", "The remaining notes are on the crystal's structure and ground state.", "Without a U, the gap in r²SCAN+rVV10 of a compound with moments on an open d shell can be several times too narrow.", "r²SCAN+rVV10 can choose the wrong magnetic order, or give one to a crystal that really has none."], "values": {"surface_energy_J_per_m2": 0.49, "ionisation_energy_eV": 5.51, "electron_affinity_eV": 4.03, "ionisation_energy_hse06_eV": 6.93, "electron_affinity_hse06_eV": 2.67, "gap_at_face_eV": 1.49, "tensile_surface_stress_averaged_over_directions_N_per_m": 0.1, "outer_atoms_move_out_from_slab_middle_A": {"H": 0.0}, "moment_within_spheres_of_topmost_atoms_μB": {"Cu": 0.72}, "their_moment_within_spheres_in_the_crystal_μB": {"Cu": 0.71}}, "structure": {"cell": {"a": 5.039, "b": 6.309, "c": 5.291, "beta": 113.61}, "sites": [["Cu", "4e", 0.01, 0.1208, 0.2428], ["O", "4e", 0.174, 0.6383, 0.6613], ["H", "4e", 0.3891, 0.6368, 0.7494], ["F", "4e", 0.2722, 0.1127, 0.6275]], "relaxed_in": "r²SCAN+rVV10", "starting_structure": "a measured one from the Crystallography Open Database", "slab": {"atoms": 80, "thickness_A": 23.1, "surface_cell": {"a": 5.29, "b": 6.31, "gamma": 90.0}}}, "ground_state": {"method": "r²SCAN+rVV10", "program": "dft", "energy_above_hull_meV_per_atom": 5, "magnetic_order": "antiferromagnetic"}, "notes_on_the_results": {"notes": ["The remaining notes are on the crystal's structure and ground state.", "The crystal lies 5 meV per atom above another structure of this formula, one from our own calculations in space group P2_12_12_1."]}, "run_times": {"this_property": ["The learned potential PET-OMat, first guess at the structure, which DFT may not use (16 atoms): 8 s on 4 vCPUs (Intel Xeon).", "The learned potential PET-OMat, screening and relaxations of candidate slabs, 4 runs: from 2.1 min (at most 96 atoms, 1 face) to 11 min (at most 96 atoms, 13 faces) on 16 vCPUs (AMD EPYC), summing to 19 min.", "r²SCAN+rVV10 relaxation in a fixed cell, 8 runs (spin-polarised, cell with vacuum): from 29 s (32 atoms, 16 k-points, 5 steps) to 53 s (48 atoms, 16 k-points, 4 steps) on 16 vCPUs (AMD EPYC), summing to 5.8 min.", "r²SCAN+rVV10 single point, 14 runs (spin-polarised): from 12 s (16 atoms, 84 k-points) to 68 s (80 atoms, 12 k-points, cell with vacuum) on 16 vCPUs (AMD EPYC), summing to 6.3 min.", "r²SCAN+rVV10 single point (16 atoms, 4×4×4 k-mesh, spin-polarised): 15 s on 4 vCPUs (AMD EPYC).", "r²SCAN+rVV10 single point with band energies, 4 runs (spin-polarised, cell with vacuum): from 68 s (48 atoms, 16 k-points, bands at 38 k-points) to 2.6 min (80 atoms, 12 k-points, bands at 29 k-points) on 16 vCPUs (AMD EPYC), summing to 7.1 min.", "r²SCAN+rVV10 single point with band energies (16 atoms, 48 k-points, bands at 1 k-point, spin-polarised): 16 s on 4 vCPUs (AMD EPYC).", "HSE06 single point with band energies (16 atoms, 48 k-points, bands at 2 k-points, spin-polarised): 71 s on 16 vCPUs (AMD EPYC).", "HSE06 single point, 4 runs (spin-polarised, cell with vacuum): from 69 s (32 atoms, 9 k-points) to 2.2 min (48 atoms, 6 k-points) on 16 vCPUs (AMD EPYC), summing to 6.1 min.", "Together these used 12 vCPU-hours.", "These runs were for 4 cuts of its faces together."]}}